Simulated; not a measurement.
{"material": "amorphous Zn₇₀Ga₁₅Si₁₅ oxide", "family": "amorphous oxide semiconductors", "design": {"base": "Zn", "second": "Ga", "second_percent": 15, "third": "Si", "third_percent": 15, "fourth": null, "fourth_percent": 0}, "nominal_atomic_percent": {"Ga": 6.74, "O": 55.06, "Si": 6.74, "Zn": 31.46}, "method": "One cell of this glass, which learned potentials quenched from the melt and DFT then relaxed. One cell's values scatter about the glass's. Springs kept the hot anions from pairing. So fast a quench leaves more disorder than a real glass has, and the composition may really crystallise or unmix. VASP then calculated the cells in r²SCAN+rVV10 at one k-point, without spin. A cell counts as relaxed if no force is over 0.15 eV/Å. A learned potential proposes how the ions follow a strain or a field, and directions in which it slides are pinned. That can leave one cell's modulus a fifth too high. The moduli are Voigt's averages, an upper bound. Neighbours are counted within 1.32 times the cation's usual distance to its three nearest anions, and their means are over the cations. The mean bond length averages each kind of bond's median. The formation energy is from the elements' crystals and molecules, whose runs had their own cutoff and k-meshes, with no correction. The electrons' responses are plain r²SCAN's. The spectrum is of independent electrons on a finer mesh, with the empty bands raised by HSE06's shift. Tauc's line is fitted where α is 30,000 to 200,000 per cm, and no gap is given where it ends well below the cells' lowest transitions. The index is at 633 nm, from ε∞ in a finite field, with that spectrum's dispersion.", "check_against_measurements": {"summary": "Against measurements on dense films and bulk glasses of oxides and oxynitrides, this method's mean error, and its root-mean-square error in a change, were: density 1% low and 5% (45 cases); Young's modulus 18% low and 21% (29 cases); index 1% high and 3% (34 cases); dielectric constant κ 3% low and 37% (76 cases); Tauc gap 13% low and 23% (31 cases, and 1 with no value). Over amorphous materials of all sorts, they were 1% high and 2% for 50 bond lengths, and 1% high and 13% for 53 coordination numbers. No formation energy or thermal conductivity was compared.", "properties": {"density": {"bar": "met", "least_change_taken_as_resolved": "12%"}, "Young's modulus": {"bar": "missed, with an error in a change of 21% (23% among films), against a bar of 11% and 64% for predicting no change", "least_change_taken_as_resolved": "26%"}, "refractive index": {"bar": "missed, with an error in a change of 4.1% among films, against a bar of 3.5% and 19% for predicting no change", "least_change_taken_as_resolved": "7%"}, "dielectric constant κ": {"bar": "missed, with an error in a change of 37% (45% among films), against a bar of 15% and 90% for predicting no change", "least_change_taken_as_resolved": "57%"}, "mean bond length": {"bar": "missed, with an error in a change of 2.7% among films, against a bar of 2% and 22% for predicting no change", "least_change_taken_as_resolved": "4%"}, "mean coordination number": {"bar": "missed, with an error in a change of 13% (15% among films), against a bar of 10% and 69% for predicting no change", "least_change_taken_as_resolved": "17%"}}}, "atoms_in_the_cell": {"Ga": 8, "O": 55, "Si": 6, "Zn": 31}, "density_g_per_cm3": 4.893, "youngs_modulus_gpa": 84.454, "mean_coordination": 4.267, "mean_bond_length_angstrom": 1.927, "formation_energy_ev_per_atom": -1.895, "bulk_modulus_gpa": 75.628, "shear_modulus_gpa": 32.139, "failures": [], "structure_from_the_learned_potential": {"cubic_cell_side_angstrom": 10.817, "positions_angstrom": {"Ga": [[6.078, 5.099, 3.135], [3.178, 1.639, 1.626], [3.415, 6.942, 3.24], [3.14, 3.999, 3.717], [5.389, 10.721, 0.729], [1.905, 0.637, 7.274], [2.721, 7.134, 10.678], [0.778, 4.684, 8.819]], "O": [[1.254, 8.466, 10.547], [2.577, 5.651, 4.246], [0.543, 9.265, 3.258], [6.602, 10.256, 7.276], [2.196, 10.364, 5.681], [6.361, 2.281, 7.616], [9.839, 9.558, 6.301], [2.491, 2.861, 5.024], [5.083, 1.57, 1.687], [8.357, 8.688, 3.049], [4.231, 5.069, 7.413], [7.631, 2.539, 10.605], [5.787, 7.517, 7.553], [10.241, 1.286, 1.074], [9.92, 0.802, 3.961], [8.874, 0.453, 8.714], [8.098, 1.756, 5.725], [2.523, 7.368, 1.733], [5.009, 3.771, 3.695], [7.692, 5.83, 3.662], [2.472, 7.733, 6.375], [8.626, 6.591, 7.217], [3.885, 9.735, 0.927], [9.8, 3.409, 4.607], [0.621, 2.883, 9.21], [7.079, 8.425, 5.496], [2.307, 0.561, 2.804], [2.529, 1.193, 10.772], [6.696, 4.828, 1.378], [4.397, 3.302, 10.29], [5.233, 6.74, 3.215], [7.281, 4.375, 6.078], [3.317, 8.65, 4.009], [3.437, 1.684, 7.503], [0.401, 1.418, 6.599], [4.3, 6.013, 10.77], [3.261, 8.057, 9.115], [4.534, 9.349, 6.235], [9.377, 7.909, 9.462], [7.813, 2.196, 3.119], [9.839, 5.313, 9.273], [8.802, 3.185, 7.85], [2.709, 3.424, 1.996], [1.826, 5.458, 10.111], [9.448, 9.427, 0.807], [4.953, 0.976, 4.826], [5.432, 0.477, 9.809], [7.297, 7.708, 0.886], [10.075, 6.449, 1.715], [0.364, 6.932, 7.798], [1.261, 4.507, 6.973], [6.775, 5.3, 9.307], [1.534, 10.358, 8.639], [10.255, 6.618, 4.918], [7.125, 10.419, 1.304]], "Si": [[8.012, 9.031, 1.502], [6.04, 8.844, 6.666], [7.591, 2.963, 6.806], [3.111, 8.974, 5.565], [9.69, 6.723, 8.423], [8.959, 2.032, 4.293]], "Zn": [[0.156, 10.292, 4.978], [0.727, 1.865, 10.752], [8.904, 5.142, 5.007], [1.402, 8.417, 8.42], [7.091, 1.192, 9.194], [2.43, 9.382, 2.321], [6.831, 7.712, 3.751], [8.285, 4.095, 9.552], [8.386, 1.593, 1.296], [3.062, 4.459, 0.401], [5.883, 1.948, 3.534], [3.882, 6.945, 7.712], [8.437, 10.671, 6.815], [10.537, 7.622, 0.359], [4.885, 4.753, 9.153], [5.274, 0.922, 6.682], [9.393, 9.79, 9.704], [3.1, 1.015, 4.478], [2.676, 9.929, 10.216], [5.96, 3.153, 0.601], [10.342, 7.613, 3.219], [9.042, 7.925, 5.822], [10.637, 10.695, 2.234], [8.334, 5.88, 1.736], [6.141, 6.444, 0.072], [6.804, 5.853, 7.396], [3.152, 3.64, 6.799], [0.599, 3.116, 5.668], [3.935, 1.658, 9.405], [1.14, 6.267, 5.916], [10.168, 1.845, 8.188]]}}, "structure_relaxed_by_dft": {"cubic_cell_side_angstrom": 10.723, "positions_angstrom": {"Ga": [[6.051, 5.046, 3.126], [3.119, 1.625, 1.596], [3.408, 6.905, 3.22], [3.084, 3.966, 3.68], [5.33, 10.578, 0.722], [1.761, 0.636, 7.267], [2.693, 7.134, 10.611], [0.76, 4.76, 8.692]], "O": [[1.164, 8.405, 10.436], [2.558, 5.627, 4.247], [0.569, 9.154, 3.247], [6.634, 10.173, 7.268], [2.16, 10.28, 5.695], [6.265, 2.24, 7.591], [9.839, 9.402, 6.321], [2.459, 2.819, 4.985], [5.017, 1.52, 1.674], [8.341, 8.653, 2.975], [4.224, 5.035, 7.342], [7.542, 2.469, 10.488], [5.775, 7.458, 7.544], [10.173, 1.365, 1.141], [9.8, 0.748, 3.933], [8.9, 0.47, 8.692], [8.001, 1.71, 5.685], [2.428, 7.293, 1.753], [4.943, 3.721, 3.638], [7.662, 5.802, 3.635], [2.441, 7.682, 6.374], [8.546, 6.435, 7.072], [3.836, 9.574, 0.942], [9.683, 3.381, 4.546], [0.678, 2.937, 9.103], [7.005, 8.362, 5.433], [2.24, 0.557, 2.785], [2.454, 1.138, 10.653], [6.656, 4.768, 1.357], [4.313, 3.269, 10.245], [5.216, 6.701, 3.145], [7.099, 4.296, 5.952], [3.347, 8.603, 4.024], [3.338, 1.621, 7.464], [0.298, 1.416, 6.521], [4.269, 6.013, 10.694], [3.234, 8.101, 9.048], [4.506, 9.317, 6.293], [9.279, 7.947, 9.244], [7.713, 2.164, 3.076], [9.692, 5.303, 9.271], [8.69, 3.251, 7.733], [2.611, 3.399, 1.966], [1.819, 5.489, 10.004], [9.473, 9.398, 0.746], [4.902, 0.916, 4.805], [5.352, 0.406, 9.699], [7.325, 7.649, 0.818], [10.051, 6.301, 1.648], [0.37, 6.742, 7.761], [1.271, 4.456, 6.866], [6.698, 5.265, 9.216], [1.197, 10.253, 8.612], [10.201, 6.558, 4.849], [7.11, 10.359, 1.233]], "Si": [[8.031, 8.986, 1.411], [6.033, 8.785, 6.66], [7.461, 2.925, 6.735], [3.107, 8.923, 5.575], [9.547, 6.658, 8.325], [8.851, 1.994, 4.249]], "Zn": [[0.149, 10.163, 4.933], [0.68, 1.987, 10.686], [8.819, 5.108, 5.026], [1.394, 8.288, 8.269], [7.064, 1.034, 9.115], [2.399, 9.305, 2.334], [6.807, 7.693, 3.654], [8.18, 4.043, 9.505], [8.285, 1.485, 1.254], [2.994, 4.467, 0.414], [5.824, 1.897, 3.526], [3.877, 6.904, 7.706], [8.487, 10.594, 6.822], [10.327, 7.49, 0.255], [4.824, 4.709, 9.111], [5.197, 0.869, 6.665], [9.949, 9.791, 9.505], [3.049, 0.99, 4.46], [2.549, 9.864, 10.166], [5.907, 3.097, 0.615], [10.345, 7.479, 3.127], [8.957, 7.852, 5.723], [10.552, 10.596, 2.215], [8.314, 5.739, 1.72], [6.12, 6.428, 0.054], [6.678, 5.744, 7.284], [3.127, 3.591, 6.756], [0.566, 3.094, 5.59], [3.898, 1.637, 9.329], [1.174, 6.183, 5.796], [10.049, 1.944, 8.148]]}}, "run_times": ["melt and quench on the learned potential PET-MAD-S 1.6 (with VASP's single points, to correct its pressure), 6 runs (98 to 102 atoms): 2,524 to 4,650 s each on 16 vCPUs (AMD EPYC, Intel Xeon).", "r²SCAN+rVV10 relaxation in VASP, 6 runs (98 to 102 atoms): 637 to 2,283 s each on 16 vCPUs (AMD EPYC, Intel Xeon).", "r²SCAN response to a field in VASP, 4 runs (98 to 102 atoms): 1,376 to 3,327 s each on 16 vCPUs (AMD EPYC, Intel Xeon).", "r²SCAN+rVV10 force constants in VASP, 4 runs (98 to 102 atoms): 1,437 to 2,180 s each on 16 vCPUs (AMD EPYC, Intel Xeon).", "r²SCAN+rVV10 elastic constants in VASP, 6 runs (98 to 102 atoms): 2,015 to 3,743 s each on 16 vCPUs (AMD EPYC, Intel Xeon).", "HSE06 levels in VASP, 4 runs (98 to 102 atoms): 226 to 558 s each on 16 vCPUs (AMD EPYC, Intel Xeon).", "r²SCAN optical spectrum in VASP, 4 runs (98 to 102 atoms): 1,911 to 3,365 s each on 16 vCPUs (AMD EPYC, Intel Xeon)."]}